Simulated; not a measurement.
{"formula": "Zr6Si2P", "space_group": "P-62m", "property": "optical response and colour of a metal", "method": {"name": "r²SCAN", "program": "dft", "known_error": "In our tests on 21 metals, its reflectance near 633 nm missed the measured one by 4 percentage points in the median, but by 19 to 28 in copper, TiN and AuAl₂, and in an earlier test by 38 in VN."}, "notes": ["The spectrum is that of independent particles, without local fields or spin–orbit coupling. The free electrons' damping isn't calculated, but taken as 0.1 eV. The transitions between bands are smeared by 0.1 eV, and their lifetimes, which would smooth peaks and dips, are left out.", "A reflectance is a flat surface's at normal incidence, and the colour is that of its mirror reflection in daylight. They and ε are means over polarisations. The film is free-standing and has that mean ε, and the sunlight is AM1.5G. The sphere is far smaller than the wavelength, and a value for a range is a mean over photon energy. The dip is the lowest clear local minimum from 390 to 750 nm, and its place is only rough.", "The lowest plasmon is taken as the first energy at which ε₁ rises through zero with an ε₂ under 2, or under 5 if that zero is sharp. The strongest peak of energy loss can lie far higher. Over 8 eV ε₁ often grazes zero, so the plasmon can be many eV wide, and another zero could have counted. Its energy hasn't been tested against measurement."], "structure": {"cell": {"a": 7.31, "c": 3.771}, "sites": [["Zr", "3f", 0.2542, 0, 0], ["Zr", "3g", 0.5964, 0, 0.5], ["Si", "2c", "1/3", "2/3", 0], ["P", "1b", 0, 0, 0.5]], "relaxed_in": "r²SCAN", "starting_structure": "a guess, made by putting other elements into a structure that a learned potential had relaxed, and scaling its cell"}, "values": {"unscreened_plasma_energy_of_free_electrons_eV": 2.39, "least_unscreened_plasma_energy_over_polarisations_eV": 1.68, "polarisation_of_plasmon_and_onset": "along c", "lowest_plasmon_eV": 17.61, "interband_onset_eV": null, "reflectance_percent": {"450 nm": 41, "550 nm": 55, "633 nm": 62, "650 nm": 61}, "permittivity_at_633_nm": {"ε1": -6.0, "ε2": 26}, "dip_in_reflectance": {"wavelength_nm": 460, "reflectance_percent": 39}, "interband_ε2": {"0.5 eV": 53, "0.75 eV": 39, "1 eV": 33, "1.25 eV": 35, "1.5 eV": 36, "2 eV": 24, "3 eV": 14, "5 eV": 9.4}, "plasmonic_quality_−ε1/ε2_at_633_nm": 0.23, "colour_CIELAB": {"L*": 79, "a*": 3, "b*": 14, "C*": 14}, "sunlight_absorbed_by_an_opaque_piece_percent": 44, "daylight_through_a_10_nm_film_percent": 28, "width_of_hyperbolic_range_eV": 0.0, "absorption_of_a_small_sphere_in_water_um2_per_um3": {"400 to 700 nm": 16, "700 to 1350 nm": 3.7}, "mean_interband_ε2_from_800_to_2500_nm": 38}, "ground_state": {"method": "r²SCAN", "program": "dft", "energy_above_hull_meV_per_atom": 17, "magnetic_order": "none"}, "notes_on_the_results": {"notes": ["The free electrons' plasma energy is 2.39 eV (1.7 across c and 3.4 along c). The plasmon is given for light polarised along c, where the crystal conducts best. That polarisation's ε₁ first rises through zero at 0.57 eV, but with an ε₂ of 36 that is too damped to count as a plasmon. The lowest zero that is sharp, or has little loss, is the plasmon at 17.61 eV.", "Up to 8 eV, the mean ε₂ of the transitions between bands has a local peak of 14 at 3.0 eV. For light polarised along c, the ε₂ of the transitions between bands is already over 1 at 0.3 eV, the lowest energy that is looked at, so no onset is given. A clear window, in which it stays under 1 just above the plasmon, is looked for only where the plasmon lies under 5 eV.", "At 633 nm, depending on the polarisation, it reflects 64% across c and 58% along c, a contrast of 6 points.", "Between 0.5 and 5 eV, a small sphere of it in water absorbs with its most prominent peak at 2.50 eV, where its cross-section for each volume is 22 μm² per μm³ and ε is −0.92 + 10i for the polarisation that absorbs most. By 5 eV that cross-section has risen further, to 51. The sphere's plasmon needs ε₁ near −3.5 and a small ε₂.", "From 4.91 eV to 5.40 eV, ε₁ is negative for one polarisation and positive for another, and that is the widest of several such stretches. But to count as hyperbolic it has to be larger in size than ε₂ in both, and no such range is 0.05 eV wide. Within that stretch it comes nearest at 5.00 eV, where ε is 0.40 + 8.3i across c and −3.6 + 12i along c."]}, "run_times": {"this_property": ["r²SCAN single point with independent-particle optics (9 atoms, 432 k-points, 124 bands, k·p interpolation between the k-points): 69 s on 4 vCPUs (AMD EPYC)."]}}